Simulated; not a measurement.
{"material": "amorphous Hf₀.₆Sc₀.₄O₁.₈ on monolayer WSe₂", "family": "amorphous insulators on monolayer channels", "design": {"channel": "WSe2", "host": "Hf", "guest": "Sc", "share": 0.4, "nitrogen": 0}, "what": "one periodic stack of amorphous Hf₀.₆Sc₀.₄O₁.₈ and monolayer WSe₂, with two interfaces", "formula": "Hf27Sc18W12H8O85Se24", "method": "A stack is periodic, with one perfect trigonal prismatic sheet of 12 formula units between the two faces of a film of the insulator. The film was melted and quenched alone by the learned potential PET-MAD, with every mass set to 25 u, and four hydrogens on each face, which extra anions balance (two H₂O in an oxide). Restraints kept it within 21 Å, the anions apart, and each hydrogen on an anion near its face. That potential, with D3's dispersion, laid the sheet on the film and set the stack's height. Then r²SCAN+rVV10 relaxed its atoms for up to about eight steps at Γ, and r²SCAN at one other k-point lined up the sheet and the film's middle by the potentials at their atoms. The insulator's edges are medians over 6 cells of the glass alone, which PET-MAD quenched and r²SCAN relaxed. They are from PBE0 with 1/ε∞ of exact exchange, in one snapshot of PET-MAD's zero-point and 300 K vibrations. The sheet is cut from the 2H crystal, as r²SCAN+rVV10 relaxes that. Its edges are the free sheet's in HSE06, each moved as spin–orbit coupling moves r²SCAN's. The code is our DFT code, but for the crystal, the spin–orbit shifts and the glass's ε∞, which are VASP's.", "check_against_measurements": {"summary": "This method failed its check, against 20 barriers for holes by photoemission on MoS₂ and WS₂ of one or more layers. A change of insulator was 1.31 eV off (root mean square), where 0.5 was allowed and predicting no change gives 1.28. The values were 1.0 eV off, and the worst, one each of TiO₂ and ZnO, 2.5 eV. Three changes of channel on silica were 0.95 eV off, against 0.57. Six conduction edges by internal photoemission were from 0.4 eV too low to 1.4 eV too high. These figures are from before hydrogen was tethered to the anions in the melt. The channel's gap, which the barrier for electrons subtracts, is unchecked, as are the density, the permittivity and the bonds.", "properties": {}}, "caveats": ["The barriers rest on the dipoles of the film's faces, which the potential and the assumed amount of hydrogen set, and the standard errors leave that out. The potential feels no long-range field, and nothing keeps a film unpolarised. So a stack's barriers are for the film's middle, between faces whose own can differ by 2 eV. An insulator that is grown on a sheet may meet it quite differently, and its screening of the sheet's gap isn't included.", "A stack has a gap if r²SCAN gives it over 0.3 eV at its one k-point. The others are averaged in, and the mean is unsound if they are the majority.", "By our own rule, a cell is partly crystallised if its cations' strongest Bragg peak is over half a perfect crystal's. Glassy ones have 0.15 to 0.4 of it, and some lie between.", "The hybrid's gaps of these glasses can miss those of real films by about 2 eV either way. Silica's is 9.9 eV against a measured 8.9 (Afanas'ev and Stesmans, 2000).", "The quick quench leaves defects in some films, such as molecules of water, or silicon with under four anions."], "this_stack": {"electron_barrier_ev": 2.028, "hole_barrier_ev": 2.284, "r2scan_gap_at_one_k_point_ev": 2.283}, "mean_of_all_stacks": {"electron_barrier_ev": 1.854, "hole_barrier_ev": 2.458, "percent_with_a_gap": 100.0}, "partly_crystallised": false, "strongest_bragg_peak_of_the_cations": 0.214, "closest_pair_across_without_hydrogen": {"atoms": "Se–O", "angstrom": 2.99}, "hydrogens_on_no_anion": 0, "quench_ps": 13.8, "structure_from_learned_potential": {"lattice_angstrom": [[11.424, 0.0, 0.0], [-5.712, 9.894, 0.0], [0.0, 0.0, 26.374]], "sites_fractional": [["W", 0.1598, 0.6629, 0.0735], ["Se", 0.8252, 0.3273, 0.0108], ["Se", 0.825, 0.3282, 0.1362], ["W", 0.3255, 0.9954, 0.0741], ["Se", 0.9925, 0.6621, 0.0108], ["Se", 0.9922, 0.661, 0.1366], ["W", 0.1595, 0.1621, 0.0742], ["Se", 0.8257, 0.8289, 0.0112], ["Se", 0.8253, 0.8275, 0.1373], ["W", 0.3274, 0.4953, 0.0735], ["Se", 0.9916, 0.1609, 0.0113], ["Se", 0.9927, 0.1629, 0.1376], ["W", 0.4916, 0.8274, 0.0746], ["Se", 0.1593, 0.495, 0.0107], ["Se", 0.161, 0.496, 0.1355], ["W", 0.4916, 0.3282, 0.0737], ["Se", 0.159, 0.9954, 0.011], ["Se", 0.1588, 0.9952, 0.1373], ["W", 0.6585, 0.6615, 0.0739], ["Se", 0.3253, 0.3276, 0.0105], ["Se", 0.3263, 0.3291, 0.1371], ["W", 0.8254, 0.9946, 0.0748], ["Se", 0.493, 0.6626, 0.0106], ["Se", 0.4924, 0.6611, 0.1373], ["W", 0.6579, 0.1612, 0.0741], ["Se", 0.3267, 0.8293, 0.0109], ["Se", 0.3249, 0.8284, 0.1372], ["W", 0.8253, 0.4949, 0.0736], ["Se", 0.4921, 0.1615, 0.0107], ["Se", 0.4921, 0.1622, 0.1371], ["W", 0.9925, 0.8287, 0.074], ["Se", 0.6587, 0.4949, 0.0106], ["Se", 0.6588, 0.4946, 0.1366], ["W", 0.9922, 0.3282, 0.0738], ["Se", 0.6579, 0.9937, 0.0124], ["Se", 0.6584, 0.995, 0.1375], ["O", 0.8063, 0.1256, 0.3873], ["O", 0.2049, 0.2086, 0.4471], ["O", 0.2793, 0.4908, 0.466], ["Sc", 0.3854, 0.8946, 0.7091], ["O", 0.5597, 0.5681, 0.5011], ["Hf", 0.7666, 0.5825, 0.4889], ["Hf", 0.6918, 0.0051, 0.3276], ["O", 0.5058, 0.0636, 0.6604], ["Sc", 0.0535, 0.2149, 0.3968], ["Sc", 0.5882, 0.814, 0.7616], ["Hf", 0.7712, 0.0707, 0.4661], ["O", 0.8235, 0.1222, 0.2762], ["O", 0.7461, 0.0686, 0.9049], ["O", 0.9503, 0.4827, 0.6723], ["O", 0.2174, 0.8466, 0.4566], ["O", 0.7609, 0.9331, 0.8137], ["O", 0.7774, 0.9075, 0.4391], ["O", 0.6011, 0.0116, 0.7704], ["Hf", 0.3064, 0.1122, 0.5691], ["Hf", 0.351, 0.3802, 0.3197], ["O", 0.6313, 0.8495, 0.5172], ["Hf", 0.5771, 0.1849, 0.4807], ["O", 0.8573, 0.527, 0.3873], ["O", 0.7178, 0.4913, 0.6579], ["Hf", 0.6004, 0.7322, 0.4546], ["O", 0.9374, 0.1077, 0.7233], ["Sc", 0.5133, 0.4425, 0.5662], ["O", 0.1799, 0.2896, 0.2771], ["O", 0.9969, 0.336, 0.3447], ["O", 0.4727, 0.099, 0.5471], ["O", 0.6428, 0.7077, 0.6082], ["O", 0.9125, 0.7058, 0.6971], ["O", 0.3904, 0.4881, 0.6013], ["O", 0.5353, 0.5791, 0.6926], ["O", 0.7744, 0.2788, 0.4556], ["O", 0.1264, 0.3473, 0.5507], ["O", 0.5108, 0.6376, 0.7942], ["O", 0.6648, 0.2167, 0.8324], ["O", 0.3899, 0.2266, 0.2894], ["O", 0.1641, 0.0262, 0.5107], ["O", 0.9345, 0.4046, 0.5501], ["Sc", 0.8863, 0.8572, 0.3875], ["Hf", 0.7632, 0.1087, 0.833], ["O", 0.7009, 0.1266, 0.5323], ["O", 0.3626, 0.0326, 0.7572], ["Hf", 0.0057, 0.2858, 0.275], ["O", 0.7089, 0.4675, 0.5542], ["Sc", 0.2269, 0.7257, 0.5965], ["O", 0.8487, 0.7627, 0.5272], ["O", 0.2344, 0.5604, 0.6453], ["O", 0.4342, 0.3184, 0.3794], ["O", 0.4922, 0.8015, 0.6964], ["Sc", 0.3889, 0.903, 0.4089], ["O", 0.3778, 0.2949, 0.5206], ["O", 0.0073, 0.5963, 0.7687], ["Sc", 0.4519, 0.1491, 0.3512], ["Hf", 0.8598, 0.48, 0.6004], ["O", 0.9897, 0.2436, 0.6359], ["Sc", 0.0226, 0.0803, 0.6563], ["Sc", 0.5847, 0.2739, 0.6588], ["O", 0.4605, 0.7589, 0.413], ["O", 0.9045, 0.0609, 0.5347], ["O", 0.5722, 0.5205, 0.3145], ["O", 0.2297, 0.7162, 0.3761], ["Sc", 0.0704, 0.8099, 0.5173], ["O", 0.0053, 0.6735, 0.5929], ["O", 0.5495, 0.8313, 0.2843], ["Hf", 0.5697, 0.0148, 0.5943], ["Hf", 0.3889, 0.3893, 0.45], ["O", 0.4901, 0.5621, 0.4029], ["O", 0.9569, 0.6192, 0.4824], ["Sc", 0.0634, 0.8279, 0.6476], ["Hf", 0.0557, 0.6908, 0.4098], ["O", 0.996, 0.7696, 0.348], ["O", 0.4472, 0.2702, 0.6141], ["Hf", 0.9069, 0.935, 0.7742], ["O", 0.1102, 0.0795, 0.7794], ["O", 0.1514, 0.0104, 0.6824], ["O", 0.4138, 0.1145, 0.4364], ["O", 0.0473, 0.0434, 0.3803], ["Hf", 0.5005, 0.4863, 0.7586], ["O", 0.7372, 0.6613, 0.4205], ["Sc", 0.4572, 0.6718, 0.6387], ["Hf", 0.203, 0.3675, 0.6227], ["O", 0.0006, 0.4285, 0.2366], ["Hf", 0.7767, 0.872, 0.5653], ["Hf", 0.5689, 0.1683, 0.7692], ["O", 0.9577, 0.2182, 0.8186], ["O", 0.5739, 0.0202, 0.4507], ["O", 0.1917, 0.646, 0.5298], ["O", 0.2697, 0.9858, 0.3647], ["O", 0.7335, 0.2981, 0.7266], ["O", 0.6894, 0.5207, 0.7693], ["O", 0.9305, 0.7915, 0.8063], ["O", 0.0651, 0.3927, 0.7312], ["Hf", 0.8309, 0.5161, 0.7283], ["O", 0.9841, 0.2322, 0.465], ["Hf", 0.1924, 0.0217, 0.4279], ["O", 0.0112, 0.8454, 0.4411], ["Sc", 0.1041, 0.1767, 0.5156], ["O", 0.3078, 0.3303, 0.7763], ["O", 0.2371, 0.3717, 0.3795], ["Sc", 0.8876, 0.2792, 0.6893], ["Hf", 0.2767, 0.1462, 0.7335], ["Hf", 0.0995, 0.2601, 0.766], ["O", 0.7343, 0.8544, 0.3419], ["O", 0.2097, 0.9072, 0.5854], ["O", 0.6099, 0.3963, 0.4531], ["O", 0.204, 0.775, 0.674], ["Hf", 0.8502, 0.3459, 0.3887], ["O", 0.3556, 0.5683, 0.3202], ["O", 0.9055, 0.8786, 0.6302], ["Sc", 0.1438, 0.5903, 0.7116], ["O", 0.7555, 0.821, 0.7255], ["O", 0.1984, 0.2589, 0.6889], ["O", 0.4865, 0.2796, 0.7269], ["O", 0.1621, 0.1653, 0.594], ["O", 0.4309, 0.819, 0.5981], ["Hf", 0.6476, 0.469, 0.3781], ["Sc", 0.5557, 0.6835, 0.3297], ["O", 0.7351, 0.0054, 0.6113], ["O", 0.0666, 0.5014, 0.4241], ["O", 0.2965, 0.7283, 0.7616], ["Hf", 0.7385, 0.6939, 0.6699], ["Sc", 0.8742, 0.2101, 0.5729], ["O", 0.6656, 0.3034, 0.3574], ["Hf", 0.0971, 0.4696, 0.4994], ["Hf", 0.2847, 0.5758, 0.3932], ["O", 0.5242, 0.0157, 0.3463], ["O", 0.7542, 0.267, 0.6243], ["H", 0.0704, 0.5142, 0.2245], ["H", 0.3311, 0.1712, 0.2627], ["H", 0.4613, 0.8188, 0.2776], ["H", 0.0784, 0.8441, 0.334], ["H", 0.2604, 0.7334, 0.7939], ["H", 0.849, 0.7075, 0.8138], ["H", 0.7678, 0.0039, 0.9186], ["H", 0.0214, 0.6803, 0.7839]]}, "structure_after_r2scan": {"lattice_angstrom": [[11.424, 0.0, 0.0], [-5.712, 9.894, 0.0], [0.0, 0.0, 26.374]], "sites_fractional": [["W", 0.1757, 0.649, 0.102], ["Se", 0.8429, 0.3157, 0.0385], ["Se", 0.8409, 0.3139, 0.1645], ["W", 0.3432, 0.9824, 0.1023], ["Se", 0.0095, 0.6494, 0.0387], ["Se", 0.0096, 0.6496, 0.1655], ["W", 0.1769, 0.1497, 0.1023], ["Se", 0.8431, 0.8154, 0.039], ["Se", 0.8426, 0.8153, 0.1658], ["W", 0.344, 0.482, 0.1013], ["Se", 0.0095, 0.1484, 0.0389], ["Se", 0.0086, 0.1483, 0.1654], ["W", 0.5092, 0.8146, 0.102], ["Se", 0.1763, 0.4824, 0.0384], ["Se", 0.1788, 0.4829, 0.1644], ["W", 0.5103, 0.3155, 0.1021], ["Se", 0.1767, 0.9828, 0.0391], ["Se", 0.1768, 0.9828, 0.1658], ["W", 0.6765, 0.6486, 0.1022], ["Se", 0.3433, 0.3147, 0.0385], ["Se", 0.3446, 0.3172, 0.1651], ["W", 0.8419, 0.9816, 0.1022], ["Se", 0.5107, 0.649, 0.0384], ["Se", 0.5094, 0.648, 0.1654], ["W", 0.6757, 0.1475, 0.1016], ["Se", 0.3426, 0.8157, 0.0389], ["Se", 0.3427, 0.815, 0.1655], ["W", 0.8435, 0.4828, 0.1022], ["Se", 0.5091, 0.1483, 0.0386], ["Se", 0.5105, 0.1489, 0.1656], ["W", 0.0098, 0.816, 0.1023], ["Se", 0.6767, 0.4823, 0.0388], ["Se", 0.6765, 0.482, 0.1658], ["W", 0.0096, 0.3156, 0.1017], ["Se", 0.6754, 0.9806, 0.0386], ["Se", 0.675, 0.9811, 0.1652], ["O", 0.7929, 0.1267, 0.38], ["O", 0.199, 0.2109, 0.4395], ["O", 0.2732, 0.498, 0.4574], ["Sc", 0.3909, 0.9033, 0.6975], ["O", 0.5549, 0.5729, 0.4939], ["Hf", 0.7628, 0.5885, 0.4818], ["Hf", 0.6842, 0.0113, 0.3196], ["O", 0.4938, 0.0602, 0.644], ["Sc", 0.0515, 0.2189, 0.3891], ["Sc", 0.5555, 0.7999, 0.7535], ["Hf", 0.7642, 0.0757, 0.4578], ["O", 0.8159, 0.1387, 0.2705], ["O", 0.7907, 0.0852, 0.9141], ["O", 0.9542, 0.4872, 0.6664], ["O", 0.2142, 0.85, 0.448], ["O", 0.719, 0.9334, 0.808], ["O", 0.7701, 0.9107, 0.4321], ["O", 0.5676, 0.9977, 0.743], ["Hf", 0.2919, 0.1025, 0.5693], ["Hf", 0.3453, 0.3856, 0.312], ["O", 0.6265, 0.8558, 0.5109], ["Hf", 0.5679, 0.1902, 0.4727], ["O", 0.8511, 0.5309, 0.3783], ["O", 0.7211, 0.4948, 0.6512], ["Hf", 0.5937, 0.7352, 0.4477], ["O", 0.9232, 0.1231, 0.7118], ["Sc", 0.5078, 0.4378, 0.5572], ["O", 0.1693, 0.299, 0.2725], ["O", 0.9927, 0.3316, 0.3403], ["O", 0.4597, 0.1, 0.5378], ["O", 0.6465, 0.7177, 0.6029], ["O", 0.9118, 0.7139, 0.6911], ["O", 0.3888, 0.4879, 0.5933], ["O", 0.536, 0.5772, 0.6849], ["O", 0.7669, 0.2845, 0.4473], ["O", 0.1267, 0.3564, 0.5397], ["O", 0.4958, 0.6228, 0.7855], ["O", 0.6678, 0.1813, 0.8252], ["O", 0.3767, 0.2267, 0.282], ["O", 0.1594, 0.026, 0.5059], ["O", 0.9301, 0.4065, 0.5431], ["Sc", 0.8796, 0.8603, 0.3801], ["Hf", 0.7849, 0.1053, 0.8424], ["O", 0.6929, 0.1334, 0.5234], ["O", 0.3579, 0.0353, 0.7473], ["Hf", 0.9998, 0.3034, 0.2684], ["O", 0.7063, 0.4688, 0.5461], ["Sc", 0.2175, 0.7165, 0.5892], ["O", 0.8414, 0.7657, 0.52], ["O", 0.2259, 0.5583, 0.6363], ["O", 0.429, 0.3241, 0.3713], ["O", 0.4722, 0.7835, 0.6858], ["Sc", 0.3844, 0.9075, 0.4003], ["O", 0.3703, 0.2981, 0.5124], ["O", 0.0108, 0.6047, 0.761], ["Sc", 0.444, 0.1538, 0.3433], ["Hf", 0.8556, 0.4824, 0.5935], ["O", 0.9873, 0.2481, 0.6268], ["Sc", 0.0253, 0.0897, 0.6492], ["Sc", 0.5861, 0.2738, 0.6498], ["O", 0.4534, 0.7625, 0.4062], ["O", 0.8989, 0.067, 0.5268], ["O", 0.5668, 0.524, 0.3062], ["O", 0.2227, 0.7203, 0.3667], ["Sc", 0.0772, 0.8087, 0.5086], ["O", 0.9992, 0.6756, 0.5872], ["O", 0.543, 0.8366, 0.2765], ["Hf", 0.5538, 0.0045, 0.5794], ["Hf", 0.3826, 0.3935, 0.4422], ["O", 0.4884, 0.5681, 0.3951], ["O", 0.9501, 0.62, 0.4735], ["Sc", 0.0639, 0.8303, 0.6396], ["Hf", 0.048, 0.6935, 0.4001], ["O", 0.9886, 0.7731, 0.3387], ["O", 0.4466, 0.273, 0.6068], ["Hf", 0.8863, 0.9578, 0.7676], ["O", 0.09, 0.059, 0.7443], ["O", 0.1978, 0.0381, 0.6522], ["O", 0.4079, 0.1198, 0.4272], ["O", 0.041, 0.0446, 0.3735], ["Hf", 0.5004, 0.4801, 0.7493], ["O", 0.7329, 0.6662, 0.4132], ["Sc", 0.4551, 0.67, 0.6274], ["Hf", 0.1975, 0.3723, 0.6106], ["O", 0.0043, 0.4753, 0.2534], ["Hf", 0.7747, 0.8782, 0.5577], ["Hf", 0.5693, 0.1595, 0.7617], ["O", 0.9643, 0.1589, 0.8105], ["O", 0.5657, 0.0241, 0.4434], ["O", 0.1764, 0.6497, 0.5202], ["O", 0.2613, 0.9896, 0.3572], ["O", 0.7347, 0.3, 0.7216], ["O", 0.691, 0.5258, 0.7612], ["O", 0.9184, 0.8271, 0.8047], ["O", 0.065, 0.3963, 0.7304], ["Hf", 0.8329, 0.5208, 0.72], ["O", 0.9779, 0.2383, 0.4561], ["Hf", 0.1873, 0.0245, 0.4213], ["O", 0.007, 0.8462, 0.4329], ["Sc", 0.101, 0.1796, 0.5081], ["O", 0.3053, 0.312, 0.7662], ["O", 0.2361, 0.3778, 0.3729], ["Sc", 0.8867, 0.2802, 0.6831], ["Hf", 0.2845, 0.1465, 0.7161], ["Hf", 0.1067, 0.2586, 0.7526], ["O", 0.7285, 0.8611, 0.3345], ["O", 0.2078, 0.8959, 0.5749], ["O", 0.6026, 0.4011, 0.4452], ["O", 0.1979, 0.7734, 0.6671], ["Hf", 0.8425, 0.348, 0.3805], ["O", 0.3514, 0.5748, 0.3129], ["O", 0.9083, 0.8902, 0.6255], ["Sc", 0.1473, 0.5944, 0.705], ["O", 0.7411, 0.829, 0.7203], ["O", 0.1952, 0.2678, 0.6788], ["O", 0.4928, 0.2804, 0.7173], ["O", 0.1548, 0.1737, 0.5843], ["O", 0.4211, 0.8085, 0.5867], ["Hf", 0.6423, 0.4737, 0.3705], ["Sc", 0.5523, 0.6885, 0.321], ["O", 0.7238, 0.0091, 0.6017], ["O", 0.0593, 0.5064, 0.4146], ["O", 0.3072, 0.7347, 0.7558], ["Hf", 0.738, 0.7042, 0.6657], ["Sc", 0.8622, 0.2097, 0.5664], ["O", 0.6583, 0.3069, 0.3495], ["Hf", 0.0861, 0.4714, 0.4895], ["Hf", 0.2787, 0.5812, 0.3851], ["O", 0.5158, 0.0193, 0.3384], ["O", 0.7572, 0.2748, 0.6187], ["H", 0.0658, 0.5632, 0.2674], ["H", 0.3093, 0.1647, 0.2587], ["H", 0.454, 0.8217, 0.2693], ["H", 0.071, 0.8503, 0.3257], ["H", 0.2687, 0.7422, 0.7873], ["H", 0.8438, 0.7414, 0.8154], ["H", 0.7593, 0.0284, 0.9435], ["H", 0.0317, 0.6909, 0.7756]]}, "definitions": "The barrier for holes is the channel's valence edge less the insulator's, and that for electrons is the insulator's conduction edge less the channel's. By our own rule, the glass's valence edge passes over one filled level for every 20 anions, which in oxides usually puts it 0.2 to 0.7 eV under the highest, and with nitrogen can put it further. Its conduction edge passes over up to as many empty levels that are spread over fewer than ten atoms.", "run_times": ["r²SCAN and HSE06 on the channel in our DFT code, 2 runs (3 to 12 atoms): 24 to 45 s each on 16 vCPUs (AMD EPYC, Intel Xeon).", "melt, quench and vibrations of the glass with PET-MAD, 6 runs (98 atoms): 1,134 to 1,281 s each on 4 vCPUs (Intel Xeon).", "r²SCAN relaxation of the glass in our DFT code, 6 runs (98 atoms): 154 to 332 s each on 16 vCPUs (AMD EPYC, Intel Xeon).", "levels of the glass in our DFT code, once with HSE06 and twice with dielectric-dependent PBE0, 6 runs (98 atoms): 350 to 711 s each on 16 vCPUs (AMD EPYC, Intel Xeon).", "melt and quench of the film with PET-MAD, 16 runs (138 atoms): 1,735 to 2,803 s each on 4 vCPUs (AMD EPYC).", "relaxation of the sheet on the film with PET-MAD and D3, 16 runs (174 atoms): 469 to 743 s each on 4 vCPUs (AMD EPYC).", "r²SCAN+rVV10 relaxation of the stack in our DFT code, 16 runs (174 atoms): 105 to 289 s each on 16 vCPUs (AMD EPYC, Intel Xeon)."]}